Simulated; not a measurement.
{"formula": "Sr3Cu2Zn9", "space_group": "Immm", "property": "relaxed structure and formation energy", "method": {"name": "r²SCAN", "program": "dft", "known_error": "On alloys and other crystals with few anions or none in our tests, it missed measured formation enthalpies by 0.05 eV per atom and volumes by 1.5% on average. Its competing phases and elements may have used any of our builds. Put on one zero, their energies agreed within 0.13 meV per atom in nine of ten, but about one magnetic run in fifty ended in another state."}, "notes": ["The hull is built from a list of measured and predicted phases of these elements, in the same method. Most of those were relaxed by a learned potential and then loosely by DFT, which in a few left the potential's cell as it was.", "In our tests the cohesive energies of 22 transition metals missed by 0.4 eV per atom on average, and a compound carries its elements' errors in proportion.", "The states at the Fermi level are averaged over about 0.1 eV.", "A label such as Sr1 counts that element's sites, in the structure's order.", "The formation energy is relative to fcc Sr (ferromagnetic in r²SCAN, unlike the real metal; the moments lower that metal by about 8 meV per Sr atom), fcc Cu and hcp Zn."], "caution": "Some of these results are doubtful; see the notes after them.", "values": {"formation_energy_eV_per_atom": -0.19, "energy_above_hull_meV_per_atom": 45, "cohesive_energy_eV_per_atom": 2.08, "band_gap_eV": 0.0, "states_at_fermi_level_per_eV_per_atom": 0.46, "unenhanced_sommerfeld_coefficient_mJ_per_K2_per_mol_of_atoms": 1.08, "density_g_per_cm3": 5.76, "volume_Å3_per_atom": 20.15, "magnetic_order": "none", "dimensions_of_bonding": 3, "is_polar": false, "nearest_neighbours_Å": {"Cu–Zn": 2.47, "Zn–Zn": 2.59, "Sr–Zn": 3.23}, "neighbours": {"Sr1": "12 Zn (4 at 3.27 and 8 at 3.75 Å), 4 Cu at 3.49 Å and 2 Sr at 3.84 Å", "Sr2": "12 Zn (2 at 3.23, 2 at 3.26 and 8 at 3.29 Å), 2 Cu at 3.46 Å and 1 Sr at 3.84 Å", "Cu": "8 Zn (2 at 2.47, 4 at 2.54 and 2 at 3.30 Å) and 4 Sr (2 at 3.46 and 2 at 3.49 Å) [distorted icosahedron]", "Zn1": "4 Zn at 2.59 Å, 4 Sr at 3.23 Å and 4 Cu at 3.30 Å", "Zn2": "2 Cu at 2.54 Å, 5 Zn (1 at 2.59, 3 at 2.60 and 1 at 2.62 Å) and 3 Sr (1 at 3.27 and 2 at 3.29 Å)", "Zn3": "1 Cu at 2.47 Å, 5 Zn (3 at 2.60 and 2 at 2.96 Å) and 5 Sr (1 at 3.26, 2 at 3.29 and 2 at 3.75 Å)"}, "lowest_mixture_of_other_formulas": [{"formula": "SrCu2Zn3", "space_group": "Cmcm", "share_of_atoms": 0.429, "formation_energy_eV_per_atom": -0.209, "structure_is_from": "Alexandria"}, {"formula": "SrZn5", "space_group": "Pnma", "share_of_atoms": 0.286, "formation_energy_eV_per_atom": -0.26, "structure_is_from": "the Materials Project"}, {"formula": "SrZn2", "space_group": "Imma", "share_of_atoms": 0.286, "formation_energy_eV_per_atom": -0.246, "structure_is_from": "the Materials Project"}], "energy_above_that_mixture_meV_per_atom": 45}, "structure": {"cell": {"a": 4.32, "b": 10.467, "c": 12.48}, "sites": [["Sr", "2a", 0, 0, 0], ["Sr", "4i", 0, 0, 0.3077], ["Cu", "4h", 0, 0.2378, 0.5], ["Zn", "2d", 0.5, 0, 0.5], ["Zn", "8l", 0, 0.2863, 0.1049], ["Zn", "8l", 0, 0.3116, 0.3123]], "relaxed_in": "r²SCAN", "before_relaxation": {"source": "a calculated one from the Alexandria database", "space_group": "Immm", "cell": {"a": 4.434, "b": 9.728, "c": 13.123}, "sites": [["Sr", "2a", 0, 0, 0], ["Sr", "4i", 0, 0, 0.3058], ["Cu", "4h", 0, 0.214, 0.5], ["Zn", "2d", 0.5, 0, 0.5], ["Zn", "8l", 0, 0.2858, 0.1164], ["Zn", "8l", 0, 0.3458, 0.331]]}}, "notes_on_the_results": {"notes": ["DFT reaches this structure both by itself and after a learned potential has taken the relaxation's first steps. No distortion of lower symmetry was looked for, except any that an order of spins or orbitals brings, so the crystal may be unstable against one.", "The crystal's relaxation moved far from the starting structure.", "Another structure of this formula, one from Alexandria in space group Immm too but with its atoms arranged differently, lies 6 meV per atom above the crystal.", "No lower state came from starting with parallel spins."]}, "run_times": {"relaxation_and_ground_state": ["The learned potential PET-MAD, first guess at the structure, which DFT may not use (14 atoms): 13 s on 4 vCPUs (Intel Xeon).", "r²SCAN single point, 6 runs (14 atoms): from 11 s (45 k-points, spin-polarised) to 30 s (135 k-points, spin-polarised, light settings) on 4 vCPUs, summing to 2.0 min.", "r²SCAN relaxation, 3 runs (14 atoms): from 30 s (81 k-points, 5 steps) to 3.1 min (135 k-points, 6 steps) on 4 vCPUs, summing to 5.5 min.", "r²SCAN relaxation (14 atoms, 324 k-points, 5 steps): 47 s on 16 vCPUs (Intel Xeon).", "r²SCAN single point with band energies (14 atoms, 160 k-points, bands at 135 k-points): 77 s on 4 vCPUs (Intel Xeon 6975P-C).", "Together these used 49 vCPU-minutes."]}}